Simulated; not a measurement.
{"material": "amorphous Dy₂Zn₂O₅ on GaN", "family": "amorphous insulators on GaN and silicon carbide", "design": {"channel": "GaN", "host": "Zn", "guest": "Dy", "share": 0.5, "nitrogen": 0}, "what": "one periodic stack of amorphous Dy₂Zn₂O₅ and GaN(0001), with two interfaces", "formula": "Dy26Ga120Zn26H18N120O74", "method": "Quenched from the melt with the learned potential PET-MAD, and partly relaxed in r²SCAN (our DFT code) with the channel's inner planes held. The barriers use this stack's line-up, HSE06 edges for the channel, and dielectric-dependent PBE0 edges for the vibrating glass. The channel is two mirrored halves, whose backs are capped with hydrogen and face each other across a gap.", "check_against_measurements": {"summary": "Barriers for holes were compared with 18 photoemission values from three groups, mostly of simple oxides on GaN. A change of insulator within one group's values was 0.63 eV off, against 1.03 eV for predicting no change, but among the metal oxides alone it was hardly better than predicting no change. Barriers for electrons failed the same check (1.6 eV off, no better than no change), and oxynitrides, the interface's own dipole and the other properties are unchecked.", "properties": {"barrier for holes": {"bar": "missed, with an error in a change of 0.63 eV, where 0.5 was allowed and predicting no change gives 1.03", "least_change_taken_as_resolved": "0.65 eV"}}, "failed": {"barrier for electrons": "an error in a change of 1.63 eV, against a bar of 0.50 and 1.60 for predicting no change"}}, "known_limit": "Against 12 measured cases on GaN and SiC, ten of this method's conduction edges were within about 0.8 eV, as often high as low. MgO's was about 3 eV too low, and that of an oxide of Al and Ti 1.5 eV too high. So a change in the barrier for electrons between insulators was no better than predicting none. Where our DFT code holds a lanthanide's 4f shell in the core, it uses pslibrary's PAW files with an added f projector. That projector was set by agreement with VASP, so a repeat in VASP isn't wholly independent.", "caveats": ["The learned potential treated Dy as Y. DFT has Dy with its 4f shell in the core, so the edges leave out any 4f levels.", "By our own rule, a cell is partly crystallised if its cations' strongest Bragg peak is over half a perfect crystal's. Glassy ones have 0.15 to 0.4 of it, and some lie between.", "The hybrid's gaps of these glasses can miss those of real films by about 2 eV either way. Silica's is 9.9 eV against a measured 8.9 (Afanas'ev and Stesmans, 2000), and MgO's barriers on GaN are 2.3 eV for holes and 0.1 for electrons, against a measured 1.2 and 2.8 (Supardan and colleagues, 2019)."], "against_photoemission": "This very pair wasn't compared. In the check's ZnO on GaN, the barrier for holes is 0.71 eV below one group's measured value. This design may miss by another amount.", "quench_ps": 14.4, "partly_crystallised": false, "strongest_bragg_peak_of_the_cations": 0.262, "barriers_ev": {"electrons": -0.003, "holes": 1.21}, "r2scan_gap_at_one_k_point_ev": 2.058, "largest_force_left_ev_angstrom": 0.066, "structure_from_learned_potential": {"lattice_angstrom": [[9.567, 5.524, 0.0], [-9.567, 5.524, 0.0], [0.0, 0.0, 47.604]], "sites_fractional": [["Ga", 0.0063, 0.5057, 0.5888], ["Ga", 0.1695, 0.8359, 0.5908], ["Ga", 0.0048, 0.0026, 0.5895], ["Ga", 0.1713, 0.3385, 0.5909], ["Ga", 0.3387, 0.6735, 0.5894], ["Ga", 0.3397, 0.1752, 0.5903], ["Ga", 0.5017, 0.5066, 0.591], ["Ga", 0.674, 0.8347, 0.5888], ["Ga", 0.5041, 0.0041, 0.5887], ["Ga", 0.6726, 0.3391, 0.5887], ["Ga", 0.8355, 0.6677, 0.5905], ["Ga", 0.8363, 0.1692, 0.5816], ["N", 0.1724, 0.6723, 0.5756], ["N", 0.336, 0.0055, 0.5765], ["N", 0.1708, 0.1714, 0.5766], ["N", 0.3347, 0.5043, 0.5762], ["N", 0.5071, 0.8378, 0.5758], ["N", 0.5044, 0.3397, 0.5762], ["N", 0.6695, 0.6671, 0.5758], ["N", 0.839, 0.0034, 0.575], ["N", 0.6702, 0.1709, 0.5749], ["N", 0.8392, 0.5044, 0.5754], ["N", 0.0027, 0.8352, 0.5765], ["N", 0.0045, 0.3364, 0.5758], ["Ga", 0.1679, 0.6679, 0.535], ["Ga", 0.3327, 0.0004, 0.5354], ["Ga", 0.1677, 0.1676, 0.5355], ["Ga", 0.3342, 0.5007, 0.5353], ["Ga", 0.5006, 0.8333, 0.535], ["Ga", 0.5, 0.3341, 0.5353], ["Ga", 0.6668, 0.6657, 0.5351], ["Ga", 0.8341, 0.9985, 0.5338], ["Ga", 0.6654, 0.1672, 0.5337], ["Ga", 0.834, 0.5012, 0.5349], ["Ga", 0.0004, 0.8329, 0.5354], ["Ga", 0.0031, 0.336, 0.5342], ["N", 0.0, 0.5, 0.5214], ["N", 0.1667, 0.8333, 0.5214], ["N", 0.0, 0.0, 0.5214], ["N", 0.1667, 0.3333, 0.5214], ["N", 0.3333, 0.6667, 0.5214], ["N", 0.3333, 0.1667, 0.5214], ["N", 0.5, 0.5, 0.5214], ["N", 0.6667, 0.8333, 0.5214], ["N", 0.5, 0.0, 0.5214], ["N", 0.6667, 0.3333, 0.5214], ["N", 0.8333, 0.6667, 0.5214], ["N", 0.8333, 0.1667, 0.5214], ["Ga", 0.0, 0.5, 0.4803], ["Ga", 0.1667, 0.8333, 0.4803], ["Ga", 0.0, 0.0, 0.4803], ["Ga", 0.1667, 0.3333, 0.4803], ["Ga", 0.3333, 0.6667, 0.4803], ["Ga", 0.3333, 0.1667, 0.4803], ["Ga", 0.5, 0.5, 0.4803], ["Ga", 0.6667, 0.8333, 0.4803], ["Ga", 0.5, 0.0, 0.4803], ["Ga", 0.6667, 0.3333, 0.4803], ["Ga", 0.8333, 0.6667, 0.4803], ["Ga", 0.8333, 0.1667, 0.4803], ["N", 0.1667, 0.6667, 0.4668], ["N", 0.3333, 1.0, 0.4668], ["N", 0.1667, 0.1667, 0.4668], ["N", 0.3333, 0.5, 0.4668], ["N", 0.5, 0.8333, 0.4668], ["N", 0.5, 0.3333, 0.4668], ["N", 0.6667, 0.6667, 0.4668], ["N", 0.8333, 1.0, 0.4668], ["N", 0.6667, 0.1667, 0.4668], ["N", 0.8333, 0.5, 0.4668], ["N", 0.0, 0.8333, 0.4668], ["N", 1.0, 0.3333, 0.4668], ["Ga", 0.1667, 0.6667, 0.4257], ["Ga", 0.3333, 1.0, 0.4257], ["Ga", 0.1667, 0.1667, 0.4257], ["Ga", 0.3333, 0.5, 0.4257], ["Ga", 0.5, 0.8333, 0.4257], ["Ga", 0.5, 0.3333, 0.4257], ["Ga", 0.6667, 0.6667, 0.4257], ["Ga", 0.8333, 1.0, 0.4257], ["Ga", 0.6667, 0.1667, 0.4257], ["Ga", 0.8333, 0.5, 0.4257], ["Ga", 0.0, 0.8333, 0.4257], ["Ga", 1.0, 0.3333, 0.4257], ["N", 0.0, 0.5, 0.4123], ["N", 0.1667, 0.8333, 0.4123], ["N", 0.0, 0.0, 0.4123], ["N", 0.1667, 0.3333, 0.4123], ["N", 0.3333, 0.6667, 0.4123], ["N", 0.3333, 0.1667, 0.4123], ["N", 0.5, 0.5, 0.4123], ["N", 0.6667, 0.8333, 0.4123], ["N", 0.5, 0.0, 0.4123], ["N", 0.6667, 0.3333, 0.4123], ["N", 0.8333, 0.6667, 0.4123], ["N", 0.8333, 0.1667, 0.4123], ["Ga", 0.0, 0.5, 0.3712], ["Ga", 0.1667, 0.8333, 0.3712], ["Ga", 0.0, 0.0, 0.3712], ["Ga", 0.1667, 0.3333, 0.3712], ["Ga", 0.3333, 0.6667, 0.3712], ["Ga", 0.3333, 0.1667, 0.3712], ["Ga", 0.5, 0.5, 0.3712], ["Ga", 0.6667, 0.8333, 0.3712], ["Ga", 0.5, 0.0, 0.3712], ["Ga", 0.6667, 0.3333, 0.3712], ["Ga", 0.8333, 0.6667, 0.3712], ["Ga", 0.8333, 0.1667, 0.3712], ["N", 0.1667, 0.6667, 0.3577], ["N", 0.3333, 1.0, 0.3577], ["N", 0.1667, 0.1667, 0.3577], ["N", 0.3333, 0.5, 0.3577], ["N", 0.5, 0.8333, 0.3577], ["N", 0.5, 0.3333, 0.3577], ["N", 0.6667, 0.6667, 0.3577], ["N", 0.8333, 1.0, 0.3577], ["N", 0.6667, 0.1667, 0.3577], ["N", 0.8333, 0.5, 0.3577], ["N", 0.0, 0.8333, 0.3577], ["N", 1.0, 0.3333, 0.3577], ["H", 0.3333, 1.0, 0.3363], ["H", 0.1667, 0.1667, 0.3363], ["H", 0.3333, 0.5, 0.3363], ["H", 0.5, 0.8333, 0.3363], ["H", 0.6667, 0.6667, 0.3363], ["H", 0.6667, 0.1667, 0.3363], ["H", 0.8333, 0.5, 0.3363], ["H", 0.0, 0.8333, 0.3363], ["H", 1.0, 0.3333, 0.3363], ["Ga", 0.0023, 0.4976, 0.0014], ["Ga", 0.1639, 0.8324, 0.0007], ["Ga", 0.0016, 0.0022, 0.9997], ["Ga", 0.1669, 0.3342, 0.001], ["Ga", 0.3303, 0.6677, 0.0015], ["Ga", 0.3336, 0.1688, 0.9997], ["Ga", 0.5017, 0.5034, 0.9999], ["Ga", 0.6635, 0.833, 0.0004], ["Ga", 0.4963, 0.0032, 0.9981], ["Ga", 0.6649, 0.3338, 0.9992], ["Ga", 0.8349, 0.6645, 0.9999], ["Ga", 0.8303, 0.165, 0.9997], ["N", 0.164, 0.6665, 0.0145], ["N", 0.3311, 0.001, 0.0133], ["N", 0.1671, 0.1672, 0.0138], ["N", 0.3348, 0.5018, 0.0139], ["N", 0.499, 0.8372, 0.0132], ["N", 0.5, 0.3358, 0.0131], ["N", 0.6684, 0.668, 0.0132], ["N", 0.8321, 0.9989, 0.0131], ["N", 0.6646, 0.1678, 0.013], ["N", 0.8337, 0.4979, 0.0133], ["N", 0.9976, 0.8329, 0.0137], ["N", 0.998, 0.33, 0.014], ["Ga", 0.1664, 0.6668, 0.055], ["Ga", 0.3336, 0.0004, 0.0542], ["Ga", 0.1668, 0.1665, 0.0545], ["Ga", 0.334, 0.5001, 0.0546], ["Ga", 0.5002, 0.8348, 0.0542], ["Ga", 0.5002, 0.3336, 0.0542], ["Ga", 0.6671, 0.6669, 0.0543], ["Ga", 0.8336, 0.9999, 0.0542], ["Ga", 0.6665, 0.1668, 0.054], ["Ga", 0.8332, 0.4997, 0.0543], ["Ga", 0.9997, 0.8333, 0.0544], ["Ga", 0.9996, 0.3326, 0.0547], ["N", 0.0, 0.5, 0.068], ["N", 0.1667, 0.8333, 0.068], ["N", 0.0, 0.0, 0.068], ["N", 0.1667, 0.3333, 0.068], ["N", 0.3333, 0.6667, 0.068], ["N", 0.3333, 0.1667, 0.068], ["N", 0.5, 0.5, 0.068], ["N", 0.6667, 0.8333, 0.068], ["N", 0.5, 0.0, 0.068], ["N", 0.6667, 0.3333, 0.068], ["N", 0.8333, 0.6667, 0.068], ["N", 0.8333, 0.1667, 0.068], ["Ga", 0.0, 0.5, 0.1091], ["Ga", 0.1667, 0.8333, 0.1091], ["Ga", 0.0, 0.0, 0.1091], ["Ga", 0.1667, 0.3333, 0.1091], ["Ga", 0.3333, 0.6667, 0.1091], ["Ga", 0.3333, 0.1667, 0.1091], ["Ga", 0.5, 0.5, 0.1091], ["Ga", 0.6667, 0.8333, 0.1091], ["Ga", 0.5, 0.0, 0.1091], ["Ga", 0.6667, 0.3333, 0.1091], ["Ga", 0.8333, 0.6667, 0.1091], ["Ga", 0.8333, 0.1667, 0.1091], ["N", 0.1667, 0.6667, 0.1226], ["N", 0.3333, 1.0, 0.1226], ["N", 0.1667, 0.1667, 0.1226], ["N", 0.3333, 0.5, 0.1226], ["N", 0.5, 0.8333, 0.1226], ["N", 0.5, 0.3333, 0.1226], ["N", 0.6667, 0.6667, 0.1226], ["N", 0.8333, 1.0, 0.1226], ["N", 0.6667, 0.1667, 0.1226], ["N", 0.8333, 0.5, 0.1226], ["N", 0.0, 0.8333, 0.1226], ["N", 1.0, 0.3333, 0.1226], ["Ga", 0.1667, 0.6667, 0.1637], ["Ga", 0.3333, 1.0, 0.1637], ["Ga", 0.1667, 0.1667, 0.1637], ["Ga", 0.3333, 0.5, 0.1637], ["Ga", 0.5, 0.8333, 0.1637], ["Ga", 0.5, 0.3333, 0.1637], ["Ga", 0.6667, 0.6667, 0.1637], ["Ga", 0.8333, 1.0, 0.1637], ["Ga", 0.6667, 0.1667, 0.1637], ["Ga", 0.8333, 0.5, 0.1637], ["Ga", 0.0, 0.8333, 0.1637], ["Ga", 1.0, 0.3333, 0.1637], ["N", 0.0, 0.5, 0.1771], ["N", 0.1667, 0.8333, 0.1771], ["N", 0.0, 0.0, 0.1771], ["N", 0.1667, 0.3333, 0.1771], ["N", 0.3333, 0.6667, 0.1771], ["N", 0.3333, 0.1667, 0.1771], ["N", 0.5, 0.5, 0.1771], ["N", 0.6667, 0.8333, 0.1771], ["N", 0.5, 0.0, 0.1771], ["N", 0.6667, 0.3333, 0.1771], ["N", 0.8333, 0.6667, 0.1771], ["N", 0.8333, 0.1667, 0.1771], ["Ga", 0.0, 0.5, 0.2182], ["Ga", 0.1667, 0.8333, 0.2182], ["Ga", 0.0, 0.0, 0.2182], ["Ga", 0.1667, 0.3333, 0.2182], ["Ga", 0.3333, 0.6667, 0.2182], ["Ga", 0.3333, 0.1667, 0.2182], ["Ga", 0.5, 0.5, 0.2182], ["Ga", 0.6667, 0.8333, 0.2182], ["Ga", 0.5, 0.0, 0.2182], ["Ga", 0.6667, 0.3333, 0.2182], ["Ga", 0.8333, 0.6667, 0.2182], ["Ga", 0.8333, 0.1667, 0.2182], ["N", 0.1667, 0.6667, 0.2317], ["N", 0.3333, 1.0, 0.2317], ["N", 0.1667, 0.1667, 0.2317], ["N", 0.3333, 0.5, 0.2317], ["N", 0.5, 0.8333, 0.2317], ["N", 0.5, 0.3333, 0.2317], ["N", 0.6667, 0.6667, 0.2317], ["N", 0.8333, 1.0, 0.2317], ["N", 0.6667, 0.1667, 0.2317], ["N", 0.8333, 0.5, 0.2317], ["N", 0.0, 0.8333, 0.2317], ["N", 1.0, 0.3333, 0.2317], ["H", 0.3333, 1.0, 0.2531], ["H", 0.1667, 0.1667, 0.2531], ["H", 0.3333, 0.5, 0.2531], ["H", 0.5, 0.8333, 0.2531], ["H", 0.6667, 0.6667, 0.2531], ["H", 0.6667, 0.1667, 0.2531], ["H", 0.8333, 0.5, 0.2531], ["H", 0.0, 0.8333, 0.2531], ["H", 1.0, 0.3333, 0.2531], ["Zn", 0.1466, 0.5756, 0.8128], ["O", 0.3487, 0.689, 0.6285], ["Zn", 0.8497, 0.4832, 0.9468], ["O", 0.1931, 0.5119, 0.8479], ["O", 0.499, 0.2038, 0.6821], ["O", 0.4303, 0.9244, 0.6842], ["Zn", 0.0664, 0.8981, 0.7058], ["Zn", 0.8029, 0.6394, 0.6926], ["O", 0.4442, 0.9522, 0.8489], ["O", 0.7724, 0.9309, 0.9037], ["O", 0.3137, 0.327, 0.7517], ["O", 0.3735, 0.3783, 0.6846], ["O", 0.5986, 0.9573, 0.736], ["O", 0.3745, 0.5345, 0.9076], ["O", 0.7642, 0.249, 0.8529], ["Dy", 0.5115, 0.7931, 0.7733], ["O", 0.8843, 0.4768, 0.907], ["O", 0.2005, 0.1824, 0.904], ["Zn", 0.5308, 0.0587, 0.7646], ["O", 0.875, 0.8349, 0.6889], ["O", 0.9446, 0.8199, 0.7875], ["Dy", 0.352, 0.0136, 0.6527], ["O", 0.3638, 0.8689, 0.7622], ["O", 0.5171, 0.0129, 0.6266], ["O", 0.0027, 0.2869, 0.9037], ["Zn", 0.8411, 0.9281, 0.7851], ["O", 0.9753, 0.1258, 0.7835], ["Dy", 0.325, 0.7615, 0.7139], ["Zn", 0.4592, 0.5317, 0.7109], ["Zn", 0.7949, 0.3869, 0.7772], ["O", 0.5167, 0.6811, 0.8462], ["Dy", 0.3558, 0.1863, 0.8781], ["Zn", 0.8572, 0.5035, 0.6423], ["O", 0.1114, 0.4243, 0.7411], ["Zn", 0.3464, 0.8572, 0.8995], ["Dy", 0.0777, 0.2126, 0.7415], ["O", 0.6481, 0.1557, 0.9059], ["O", 0.4957, 0.6974, 0.6833], ["Dy", 0.5811, 0.7066, 0.8888], ["O", 0.728, 0.6453, 0.907], ["O", 0.5026, 0.5189, 0.9604], ["O", 0.3492, 0.1921, 0.6298], ["Dy", 0.9847, 0.0763, 0.8869], ["Zn", 0.8541, 0.8322, 0.6451], ["O", 0.6519, 0.4583, 0.7877], ["O", 0.2073, 0.0359, 0.6812], ["O", 0.158, 0.7614, 0.8096], ["O", 0.1258, 0.7683, 0.7226], ["O", 0.7019, 0.8452, 0.6266], ["O", 0.6551, 0.5992, 0.7193], ["O", 0.0086, 0.992, 0.9613], ["Dy", 0.1835, 0.9932, 0.9365], ["O", 0.2878, 0.0649, 0.795], ["O", 0.8332, 0.661, 0.6293], ["O", 0.4883, 0.8185, 0.9092], ["O", 0.8285, 0.4967, 0.6822], ["Zn", 0.8332, 0.2955, 0.8943], ["O", 0.3386, 0.1789, 0.9607], ["Dy", 0.169, 0.8795, 0.7655], ["Zn", 0.1637, 0.6697, 0.6462], ["Zn", 0.2823, 0.493, 0.7609], ["Zn", 0.3559, 0.5097, 0.8296], ["O", 0.8407, 0.265, 0.7107], ["O", 0.7121, 0.8025, 0.7585], ["Zn", 0.5891, 0.0974, 0.8692], ["O", 0.3171, 0.6683, 0.9633], ["O", 0.1385, 0.0343, 0.7383], ["Dy", 0.8362, 0.1734, 0.8139], ["Zn", 0.2819, 0.9436, 0.8282], ["Zn", 0.5347, 0.8526, 0.836], ["O", 0.1706, 0.3401, 0.6296], ["O", 0.0045, 0.8883, 0.9064], ["O", 0.0687, 0.1922, 0.6946], ["O", 0.0173, 0.5087, 0.627], ["O", 0.3361, 0.3262, 0.8218], ["O", 0.4845, 0.5068, 0.6294], ["O", 0.188, 0.0265, 0.8503], ["O", 0.6769, 0.1943, 0.7874], ["O", 0.0119, 0.488, 0.9618], ["O", 0.7149, 0.0007, 0.6816], ["Dy", 0.6537, 0.0024, 0.9347], ["O", 0.8295, 0.6461, 0.9607], ["Dy", 0.5513, 0.8656, 0.6507], ["Zn", 0.4646, 0.6699, 0.9449], ["O", 0.9456, 0.4184, 0.8068], ["Dy", 0.1488, 0.162, 0.6541], ["Dy", 0.7632, 0.6293, 0.7607], ["O", 0.4975, 0.3295, 0.9113], ["Dy", 0.3186, 0.5171, 0.6562], ["O", 0.165, 0.334, 0.9625], ["Dy", 0.1742, 0.505, 0.891], ["Dy", 0.6155, 0.1224, 0.7058], ["Dy", 0.9412, 0.6774, 0.8911], ["Dy", 0.1388, 0.1307, 0.8172], ["O", 0.1554, 0.8224, 0.9621], ["Zn", 0.6325, 0.4916, 0.9346], ["O", 0.0009, 0.0027, 0.628], ["O", 0.5006, 0.0257, 0.9598], ["Zn", 0.8894, 0.1524, 0.6886], ["O", 0.8837, 0.5309, 0.7498], ["O", 0.8866, 0.6149, 0.8481], ["Zn", 0.5176, 0.1879, 0.9375], ["O", 0.1825, 0.8365, 0.6295], ["Zn", 0.9742, 0.7313, 0.8181], ["Zn", 0.1635, 0.6694, 0.9462], ["Zn", 0.997, 0.3058, 0.9461], ["Dy", 0.9844, 0.4903, 0.7143], ["Dy", 0.3264, 0.3478, 0.9357], ["O", 0.6842, 0.3476, 0.6267], ["O", 0.4874, 0.1796, 0.7419], ["Dy", 0.5431, 0.3741, 0.6531], ["O", 0.1613, 0.6933, 0.9037], ["O", 0.674, 0.9387, 0.8069], ["Dy", 0.4459, 0.2834, 0.7821], ["O", 0.9691, 0.1202, 0.8434], ["O", 0.4258, 0.6484, 0.7371], ["O", 0.664, 0.3501, 0.9599], ["O", 0.3301, 0.6004, 0.7951], ["O", 0.8278, 0.1594, 0.9609], ["Dy", 0.3402, 0.1941, 0.7134], ["Zn", 0.8473, 0.4354, 0.8388], ["Dy", 0.8337, 0.8259, 0.939], ["O", 0.1836, 0.5946, 0.6825], ["O", 0.3489, 0.0271, 0.9042], ["O", 0.6514, 0.8249, 0.9607], ["Dy", 0.6765, 0.8275, 0.7127]]}, "structure_after_r2scan": {"lattice_angstrom": [[9.567, 5.524, 0.0], [-9.567, 5.524, 0.0], [0.0, 0.0, 47.604]], "sites_fractional": [["Ga", 0.005, 0.5039, 0.589], ["Ga", 0.1672, 0.8334, 0.5908], ["Ga", 0.003, 0.0009, 0.5895], ["Ga", 0.1696, 0.3364, 0.5911], ["Ga", 0.3372, 0.6715, 0.5896], ["Ga", 0.3378, 0.1732, 0.5904], ["Ga", 0.5003, 0.505, 0.5911], ["Ga", 0.6725, 0.8333, 0.5889], ["Ga", 0.503, 0.0025, 0.5889], ["Ga", 0.6713, 0.3374, 0.5888], ["Ga", 0.8335, 0.6657, 0.5907], ["Ga", 0.8351, 0.1681, 0.582], ["N", 0.1712, 0.6707, 0.5757], ["N", 0.3344, 0.0036, 0.5768], ["N", 0.1694, 0.1698, 0.5767], ["N", 0.3333, 0.5026, 0.5764], ["N", 0.5055, 0.8361, 0.5759], ["N", 0.5029, 0.3381, 0.5764], ["N", 0.6681, 0.6657, 0.5759], ["N", 0.8377, 0.0022, 0.5751], ["N", 0.6688, 0.1695, 0.575], ["N", 0.838, 0.503, 0.5755], ["N", 0.001, 0.8334, 0.5766], ["N", 0.0036, 0.3352, 0.5759], ["Ga", 0.1679, 0.668, 0.5351], ["Ga", 0.3326, 0.0004, 0.5355], ["Ga", 0.1674, 0.1674, 0.5355], ["Ga", 0.3338, 0.5005, 0.5355], ["Ga", 0.5004, 0.8332, 0.5351], ["Ga", 0.4999, 0.3343, 0.5354], ["Ga", 0.6666, 0.6654, 0.5352], ["Ga", 0.8339, 0.9984, 0.5339], ["Ga", 0.6651, 0.1671, 0.5339], ["Ga", 0.8341, 0.5012, 0.535], ["Ga", 0.0001, 0.8325, 0.5355], ["Ga", 0.0029, 0.3357, 0.5343], ["N", 0.0, 0.5, 0.5214], ["N", 0.1667, 0.8333, 0.5214], ["N", 0.0, 0.0, 0.5214], ["N", 0.1667, 0.3333, 0.5214], ["N", 0.3333, 0.6667, 0.5214], ["N", 0.3333, 0.1667, 0.5214], ["N", 0.5, 0.5, 0.5214], ["N", 0.6667, 0.8333, 0.5214], ["N", 0.5, 0.0, 0.5214], ["N", 0.6667, 0.3333, 0.5214], ["N", 0.8333, 0.6667, 0.5214], ["N", 0.8333, 0.1667, 0.5214], ["Ga", 0.0, 0.5, 0.4803], ["Ga", 0.1667, 0.8333, 0.4803], ["Ga", 0.0, 0.0, 0.4803], ["Ga", 0.1667, 0.3333, 0.4803], ["Ga", 0.3333, 0.6667, 0.4803], ["Ga", 0.3333, 0.1667, 0.4803], ["Ga", 0.5, 0.5, 0.4803], ["Ga", 0.6667, 0.8333, 0.4803], ["Ga", 0.5, 0.0, 0.4803], ["Ga", 0.6667, 0.3333, 0.4803], ["Ga", 0.8333, 0.6667, 0.4803], ["Ga", 0.8333, 0.1667, 0.4803], ["N", 0.1667, 0.6667, 0.4668], ["N", 0.3333, 1.0, 0.4668], ["N", 0.1667, 0.1667, 0.4668], ["N", 0.3333, 0.5, 0.4668], ["N", 0.5, 0.8333, 0.4668], ["N", 0.5, 0.3333, 0.4668], ["N", 0.6667, 0.6667, 0.4668], ["N", 0.8333, 1.0, 0.4668], ["N", 0.6667, 0.1667, 0.4668], ["N", 0.8333, 0.5, 0.4668], ["N", 0.0, 0.8333, 0.4668], ["N", 1.0, 0.3333, 0.4668], ["Ga", 0.1667, 0.6667, 0.4257], ["Ga", 0.3333, 1.0, 0.4257], ["Ga", 0.1667, 0.1667, 0.4257], ["Ga", 0.3333, 0.5, 0.4257], ["Ga", 0.5, 0.8333, 0.4257], ["Ga", 0.5, 0.3333, 0.4257], ["Ga", 0.6667, 0.6667, 0.4257], ["Ga", 0.8333, 1.0, 0.4257], ["Ga", 0.6667, 0.1667, 0.4257], ["Ga", 0.8333, 0.5, 0.4257], ["Ga", 0.0, 0.8333, 0.4257], ["Ga", 1.0, 0.3333, 0.4257], ["N", 0.0, 0.5, 0.4123], ["N", 0.1667, 0.8333, 0.4123], ["N", 0.0, 0.0, 0.4123], ["N", 0.1667, 0.3333, 0.4123], ["N", 0.3333, 0.6667, 0.4123], ["N", 0.3333, 0.1667, 0.4123], ["N", 0.5, 0.5, 0.4123], ["N", 0.6667, 0.8333, 0.4123], ["N", 0.5, 0.0, 0.4123], ["N", 0.6667, 0.3333, 0.4123], ["N", 0.8333, 0.6667, 0.4123], ["N", 0.8333, 0.1667, 0.4123], ["Ga", 0.0, 0.5, 0.3712], ["Ga", 0.1667, 0.8333, 0.3712], ["Ga", 0.0, 0.0, 0.3712], ["Ga", 0.1667, 0.3333, 0.3712], ["Ga", 0.3333, 0.6667, 0.3712], ["Ga", 0.3333, 0.1667, 0.3712], ["Ga", 0.5, 0.5, 0.3712], ["Ga", 0.6667, 0.8333, 0.3712], ["Ga", 0.5, 0.0, 0.3712], ["Ga", 0.6667, 0.3333, 0.3712], ["Ga", 0.8333, 0.6667, 0.3712], ["Ga", 0.8333, 0.1667, 0.3712], ["N", 0.1667, 0.6667, 0.3577], ["N", 0.3333, 1.0, 0.3577], ["N", 0.1667, 0.1667, 0.3577], ["N", 0.3333, 0.5, 0.3577], ["N", 0.5, 0.8333, 0.3577], ["N", 0.5, 0.3333, 0.3577], ["N", 0.6667, 0.6667, 0.3577], ["N", 0.8333, 1.0, 0.3577], ["N", 0.6667, 0.1667, 0.3577], ["N", 0.8333, 0.5, 0.3577], ["N", 0.0, 0.8333, 0.3577], ["N", 1.0, 0.3333, 0.3577], ["H", 0.3333, 1.0, 0.3363], ["H", 0.1667, 0.1667, 0.3363], ["H", 0.3333, 0.5, 0.3363], ["H", 0.5, 0.8333, 0.3363], ["H", 0.6667, 0.6667, 0.3363], ["H", 0.6667, 0.1667, 0.3363], ["H", 0.8333, 0.5, 0.3363], ["H", 0.0, 0.8333, 0.3363], ["H", 1.0, 0.3333, 0.3363], ["Ga", 0.0007, 0.495, 0.0013], ["Ga", 0.1623, 0.8298, 0.0008], ["Ga", 0.9988, 0.9986, 0.9996], ["Ga", 0.1646, 0.331, 0.0009], ["Ga", 0.3282, 0.665, 0.0015], ["Ga", 0.3311, 0.1659, 0.9995], ["Ga", 0.4994, 0.5012, 0.9994], ["Ga", 0.6616, 0.8305, 0.0004], ["Ga", 0.4948, 0.0005, 0.9983], ["Ga", 0.6626, 0.3307, 0.999], ["Ga", 0.8331, 0.661, 0.9997], ["Ga", 0.8282, 0.1623, 0.9999], ["N", 0.1622, 0.664, 0.0145], ["N", 0.3296, 0.9988, 0.0132], ["N", 0.1648, 0.1641, 0.0136], ["N", 0.3328, 0.499, 0.0137], ["N", 0.4971, 0.8344, 0.0132], ["N", 0.4981, 0.3337, 0.0128], ["N", 0.6668, 0.6653, 0.013], ["N", 0.8304, 0.9966, 0.0131], ["N", 0.6629, 0.1655, 0.013], ["N", 0.8319, 0.4948, 0.0131], ["N", 0.9956, 0.8299, 0.0136], ["N", 0.9964, 0.3275, 0.014], ["Ga", 0.1661, 0.6666, 0.0551], ["Ga", 0.3333, 0.0001, 0.0542], ["Ga", 0.1665, 0.166, 0.0544], ["Ga", 0.3336, 0.4998, 0.0545], ["Ga", 0.4999, 0.8344, 0.0543], ["Ga", 0.4998, 0.3334, 0.054], ["Ga", 0.6669, 0.6665, 0.0542], ["Ga", 0.8333, 0.9997, 0.0542], ["Ga", 0.6661, 0.1666, 0.054], ["Ga", 0.8329, 0.4992, 0.0543], ["Ga", 0.9992, 0.8329, 0.0544], ["Ga", 0.9994, 0.3323, 0.0547], ["N", 0.0, 0.5, 0.068], ["N", 0.1667, 0.8333, 0.068], ["N", 0.0, 0.0, 0.068], ["N", 0.1667, 0.3333, 0.068], ["N", 0.3333, 0.6667, 0.068], ["N", 0.3333, 0.1667, 0.068], ["N", 0.5, 0.5, 0.068], ["N", 0.6667, 0.8333, 0.068], ["N", 0.5, 0.0, 0.068], ["N", 0.6667, 0.3333, 0.068], ["N", 0.8333, 0.6667, 0.068], ["N", 0.8333, 0.1667, 0.068], ["Ga", 0.0, 0.5, 0.1091], ["Ga", 0.1667, 0.8333, 0.1091], ["Ga", 0.0, 0.0, 0.1091], ["Ga", 0.1667, 0.3333, 0.1091], ["Ga", 0.3333, 0.6667, 0.1091], ["Ga", 0.3333, 0.1667, 0.1091], ["Ga", 0.5, 0.5, 0.1091], ["Ga", 0.6667, 0.8333, 0.1091], ["Ga", 0.5, 0.0, 0.1091], ["Ga", 0.6667, 0.3333, 0.1091], ["Ga", 0.8333, 0.6667, 0.1091], ["Ga", 0.8333, 0.1667, 0.1091], ["N", 0.1667, 0.6667, 0.1226], ["N", 0.3333, 1.0, 0.1226], ["N", 0.1667, 0.1667, 0.1226], ["N", 0.3333, 0.5, 0.1226], ["N", 0.5, 0.8333, 0.1226], ["N", 0.5, 0.3333, 0.1226], ["N", 0.6667, 0.6667, 0.1226], ["N", 0.8333, 1.0, 0.1226], ["N", 0.6667, 0.1667, 0.1226], ["N", 0.8333, 0.5, 0.1226], ["N", 0.0, 0.8333, 0.1226], ["N", 1.0, 0.3333, 0.1226], ["Ga", 0.1667, 0.6667, 0.1637], ["Ga", 0.3333, 1.0, 0.1637], ["Ga", 0.1667, 0.1667, 0.1637], ["Ga", 0.3333, 0.5, 0.1637], ["Ga", 0.5, 0.8333, 0.1637], ["Ga", 0.5, 0.3333, 0.1637], ["Ga", 0.6667, 0.6667, 0.1637], ["Ga", 0.8333, 1.0, 0.1637], ["Ga", 0.6667, 0.1667, 0.1637], ["Ga", 0.8333, 0.5, 0.1637], ["Ga", 0.0, 0.8333, 0.1637], ["Ga", 1.0, 0.3333, 0.1637], ["N", 0.0, 0.5, 0.1771], ["N", 0.1667, 0.8333, 0.1771], ["N", 0.0, 0.0, 0.1771], ["N", 0.1667, 0.3333, 0.1771], ["N", 0.3333, 0.6667, 0.1771], ["N", 0.3333, 0.1667, 0.1771], ["N", 0.5, 0.5, 0.1771], ["N", 0.6667, 0.8333, 0.1771], ["N", 0.5, 0.0, 0.1771], ["N", 0.6667, 0.3333, 0.1771], ["N", 0.8333, 0.6667, 0.1771], ["N", 0.8333, 0.1667, 0.1771], ["Ga", 0.0, 0.5, 0.2182], ["Ga", 0.1667, 0.8333, 0.2182], ["Ga", 0.0, 0.0, 0.2182], ["Ga", 0.1667, 0.3333, 0.2182], ["Ga", 0.3333, 0.6667, 0.2182], ["Ga", 0.3333, 0.1667, 0.2182], ["Ga", 0.5, 0.5, 0.2182], ["Ga", 0.6667, 0.8333, 0.2182], ["Ga", 0.5, 0.0, 0.2182], ["Ga", 0.6667, 0.3333, 0.2182], ["Ga", 0.8333, 0.6667, 0.2182], ["Ga", 0.8333, 0.1667, 0.2182], ["N", 0.1667, 0.6667, 0.2317], ["N", 0.3333, 1.0, 0.2317], ["N", 0.1667, 0.1667, 0.2317], ["N", 0.3333, 0.5, 0.2317], ["N", 0.5, 0.8333, 0.2317], ["N", 0.5, 0.3333, 0.2317], ["N", 0.6667, 0.6667, 0.2317], ["N", 0.8333, 1.0, 0.2317], ["N", 0.6667, 0.1667, 0.2317], ["N", 0.8333, 0.5, 0.2317], ["N", 0.0, 0.8333, 0.2317], ["N", 1.0, 0.3333, 0.2317], ["H", 0.3333, 1.0, 0.2531], ["H", 0.1667, 0.1667, 0.2531], ["H", 0.3333, 0.5, 0.2531], ["H", 0.5, 0.8333, 0.2531], ["H", 0.6667, 0.6667, 0.2531], ["H", 0.6667, 0.1667, 0.2531], ["H", 0.8333, 0.5, 0.2531], ["H", 0.0, 0.8333, 0.2531], ["H", 1.0, 0.3333, 0.2531], ["Zn", 0.1386, 0.5635, 0.8125], ["O", 0.3459, 0.6854, 0.6287], ["Zn", 0.846, 0.4741, 0.9465], ["O", 0.1839, 0.4999, 0.8478], ["O", 0.4932, 0.1979, 0.6822], ["O", 0.4254, 0.9193, 0.6839], ["Zn", 0.0624, 0.891, 0.7058], ["Zn", 0.8014, 0.6354, 0.6921], ["O", 0.4321, 0.9328, 0.8503], ["O", 0.7643, 0.9199, 0.9037], ["O", 0.3054, 0.3166, 0.7517], ["O", 0.3665, 0.3709, 0.6844], ["O", 0.5811, 0.9397, 0.735], ["O", 0.362, 0.5247, 0.9068], ["O", 0.7556, 0.2349, 0.8524], ["Dy", 0.504, 0.783, 0.773], ["O", 0.8872, 0.4687, 0.9069], ["O", 0.1939, 0.1721, 0.904], ["Zn", 0.5194, 0.047, 0.7649], ["O", 0.8707, 0.8306, 0.6888], ["O", 0.9335, 0.804, 0.787], ["Dy", 0.3475, 0.0082, 0.6525], ["O", 0.3547, 0.8575, 0.7629], ["O", 0.5151, 0.0102, 0.6268], ["O", 0.9951, 0.2753, 0.9037], ["Zn", 0.8305, 0.9132, 0.7859], ["O", 0.9688, 0.1115, 0.784], ["Dy", 0.3235, 0.7569, 0.7139], ["Zn", 0.4557, 0.5253, 0.7106], ["Zn", 0.7872, 0.3734, 0.7761], ["O", 0.5088, 0.6667, 0.8462], ["Dy", 0.3492, 0.1763, 0.8782], ["Zn", 0.8544, 0.4995, 0.6425], ["O", 0.1, 0.41, 0.7416], ["Zn", 0.3427, 0.8501, 0.8981], ["Dy", 0.0718, 0.2005, 0.7421], ["O", 0.6404, 0.1461, 0.9052], ["O", 0.492, 0.6923, 0.6836], ["Dy", 0.5715, 0.694, 0.8888], ["O", 0.7214, 0.6338, 0.9067], ["O", 0.4969, 0.5145, 0.9597], ["O", 0.3458, 0.1884, 0.63], ["Dy", 0.976, 0.066, 0.8872], ["Zn", 0.8507, 0.8287, 0.6452], ["O", 0.6427, 0.4436, 0.7871], ["O", 0.2025, 0.0299, 0.6812], ["O", 0.1477, 0.7483, 0.8097], ["O", 0.1228, 0.7612, 0.7227], ["O", 0.6989, 0.8433, 0.6267], ["O", 0.6521, 0.5927, 0.7186], ["O", 0.001, 0.9833, 0.9611], ["Dy", 0.1756, 0.9855, 0.9362], ["O", 0.2808, 0.0525, 0.7952], ["O", 0.8281, 0.6565, 0.6294], ["O", 0.482, 0.8083, 0.9099], ["O", 0.8313, 0.4947, 0.6824], ["Zn", 0.8254, 0.2847, 0.8937], ["O", 0.3323, 0.1725, 0.9604], ["Dy", 0.1597, 0.867, 0.7656], ["Zn", 0.161, 0.6658, 0.6466], ["Zn", 0.273, 0.4851, 0.7605], ["Zn", 0.3463, 0.4971, 0.8294], ["O", 0.8321, 0.2601, 0.7106], ["O", 0.7041, 0.7927, 0.7581], ["Zn", 0.5827, 0.0836, 0.8686], ["O", 0.311, 0.661, 0.9634], ["O", 0.1348, 0.0263, 0.7386], ["Dy", 0.831, 0.1613, 0.8135], ["Zn", 0.272, 0.9294, 0.8284], ["Zn", 0.525, 0.8372, 0.8357], ["O", 0.1678, 0.3356, 0.6298], ["O", 0.9961, 0.8783, 0.9064], ["O", 0.0617, 0.1827, 0.6953], ["O", 0.0152, 0.5052, 0.6272], ["O", 0.3269, 0.3134, 0.8215], ["O", 0.4804, 0.5026, 0.6295], ["O", 0.1823, 0.015, 0.8507], ["O", 0.6738, 0.1802, 0.7863], ["O", 0.0097, 0.4835, 0.9618], ["O", 0.7102, 0.9958, 0.6821], ["Dy", 0.6504, 0.997, 0.9346], ["O", 0.8248, 0.6374, 0.9604], ["Dy", 0.5475, 0.8616, 0.6508], ["Zn", 0.4593, 0.6679, 0.9443], ["O", 0.938, 0.4051, 0.8064], ["Dy", 0.144, 0.1575, 0.6545], ["Dy", 0.7545, 0.6168, 0.7603], ["O", 0.4903, 0.3214, 0.9111], ["Dy", 0.3149, 0.5125, 0.6563], ["O", 0.1593, 0.3254, 0.9625], ["Dy", 0.1611, 0.4959, 0.891], ["Dy", 0.6079, 0.114, 0.7061], ["Dy", 0.9324, 0.667, 0.8907], ["Dy", 0.131, 0.1173, 0.8175], ["O", 0.1512, 0.8178, 0.9623], ["Zn", 0.6264, 0.4817, 0.9348], ["O", 0.9982, 0.9996, 0.6281], ["O", 0.4983, 0.019, 0.96], ["Zn", 0.885, 0.1518, 0.6885], ["O", 0.8801, 0.524, 0.7499], ["O", 0.8751, 0.5993, 0.848], ["Zn", 0.5089, 0.1774, 0.937], ["O", 0.1789, 0.8317, 0.6295], ["Zn", 0.9618, 0.7133, 0.8175], ["Zn", 0.16, 0.6662, 0.9457], ["Zn", 0.9921, 0.2992, 0.946], ["Dy", 0.9819, 0.4849, 0.7145], ["Dy", 0.3194, 0.3418, 0.9351], ["O", 0.6811, 0.3441, 0.6269], ["O", 0.4784, 0.1694, 0.7421], ["Dy", 0.5365, 0.3668, 0.6528], ["O", 0.1559, 0.6886, 0.9033], ["O", 0.6663, 0.926, 0.8073], ["Dy", 0.4334, 0.2724, 0.7819], ["O", 0.9613, 0.1057, 0.8435], ["O", 0.4174, 0.6369, 0.7371], ["O", 0.6591, 0.3426, 0.9595], ["O", 0.3229, 0.5913, 0.7951], ["O", 0.8226, 0.1542, 0.9611], ["Dy", 0.3344, 0.1875, 0.7132], ["Zn", 0.8347, 0.4202, 0.8375], ["Dy", 0.8256, 0.8155, 0.9389], ["O", 0.182, 0.5898, 0.6827], ["O", 0.3449, 0.0199, 0.9047], ["O", 0.6478, 0.821, 0.9608], ["Dy", 0.6726, 0.8207, 0.7123]]}, "definitions": "The barrier for holes is the channel's valence edge less the insulator's, and that for electrons is the insulator's conduction edge less the channel's. By our own rule, the glass's valence edge passes over one filled level for every 20 anions, which in oxides usually puts it 0.2 to 0.7 eV under the highest, and with nitrogen can put it further. Its conduction edge passes over up to as many empty levels that are spread over fewer than ten atoms.", "run_times": ["r²SCAN and HSE06 on the channel's crystal in our DFT code (4 atoms): 11 s on 16 vCPUs (Intel Xeon).", "melt, quench and vibrations of the glass with PET-MAD, 6 runs (117 atoms): 1,708 to 1,811 s each on 4 vCPUs (AMD EPYC).", "r²SCAN relaxation of the glass in our DFT code, 6 runs (117 atoms): 115 to 1,409 s each on 16 vCPUs (AMD EPYC).", "levels of the glass in our DFT code, once with HSE06 and twice with dielectric-dependent PBE0, 6 runs (117 atoms): 348 to 911 s each on 16 vCPUs (AMD EPYC, Intel Xeon).", "melt and quench of the insulator on the channel with PET-MAD, 10 runs (294 atoms): 773 to 1,813 s each on 16 vCPUs (AMD EPYC, Intel Xeon).", "r²SCAN relaxation of the stack in our DFT code, 10 runs (384 atoms): 349 to 918 s each on 16 vCPUs (AMD EPYC)."]}